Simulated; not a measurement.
{"formula": "Ba3SeS2", "space_group": "P-3m1", "property": "infrared spectrum", "method": {"name": "r²SCAN+rVV10, from the harmonic vibrations at Γ and the Born charges, with the response to a field in r²SCAN", "program": "dft", "known_error": "In our tests of r²SCAN on 200 measured infrared and Raman lines of 41 crystals, half of the frequencies were within 1.6% and nine in ten within 7%, soft ones worst, but no intensity was compared with a measurement."}, "notes": ["By symmetry, the optical modes are 2A1g + 2Eg, seen in Raman spectra alone; and 3A2u + 3Eu, seen in infrared spectra alone.", "Only a few kinds of bond are examined in naming a mode's motion, so it may also stretch others.", "The lines are at their harmonic, transverse frequencies. Stability away from Γ wasn't calculated. Intensities are areas, averaged over directions and for a mole of the formula as it's written. A relative one has the largest as 100, and is null where symmetry forbids the line. Brackets give the direction of the field that is absorbed. Only the main shares of the kinetic energy are given.", "The remaining notes are on the crystal's structure and ground state.", "The gap in r²SCAN+rVV10 is typically 20 to 30% too narrow, by our tests."], "structure": {"cell": {"a": 4.569, "c": 11.198}, "sites": [["Ba", "1a", 0, 0, 0], ["Ba", "2d", "1/3", "2/3", 0.3261], ["Se", "1b", 0, 0, 0.5], ["S", "2d", "1/3", "2/3", 0.8369]], "relaxed_in": "r²SCAN+rVV10", "starting_structure": "a calculated one from the Open Quantum Materials Database"}, "values": {"infrared_active_lines": 6, "strongest_line_cm-1": 154, "its_intensity_km_per_mol": 961, "total_intensity_km_per_mol": 1878, "highest_polar_longitudinal_frequency_cm-1": 247, "lines": [{"frequency_cm-1": 65, "symmetry": "Eu (⊥ c)", "relative_intensity": 0, "raman_active": false, "kinetic_energy": "Ba 89%"}, {"frequency_cm-1": 67, "symmetry": "Eg", "relative_intensity": null, "raman_active": true, "kinetic_energy": "Ba 96%"}, {"frequency_cm-1": 102, "symmetry": "A2u (∥ c)", "relative_intensity": 2, "raman_active": false, "kinetic_energy": "Ba 69%, Se 30%"}, {"frequency_cm-1": 110, "symmetry": "A1g", "relative_intensity": null, "raman_active": true, "kinetic_energy": "Ba 90%"}, {"frequency_cm-1": 113, "symmetry": "Eu (⊥ c)", "relative_intensity": 30, "raman_active": false, "kinetic_energy": "Se 76%, Ba 24%", "motion": "stretches Ba–Se"}, {"frequency_cm-1": 132, "symmetry": "A2u (∥ c)", "relative_intensity": 44, "raman_active": false, "kinetic_energy": "Ba 40%, Se 35%, S 25%", "motion": "stretches Ba–Se"}, {"frequency_cm-1": 154, "symmetry": "Eu (⊥ c)", "relative_intensity": 100, "raman_active": false, "kinetic_energy": "S 87%", "motion": "stretches Ba–S"}, {"frequency_cm-1": 165, "symmetry": "Eg", "relative_intensity": null, "raman_active": true, "kinetic_energy": "S 96%", "motion": "stretches Ba–S"}, {"frequency_cm-1": 196, "symmetry": "A2u (∥ c)", "relative_intensity": 19, "raman_active": false, "kinetic_energy": "S 62%, Se 21%, Ba 17%", "motion": "stretches Ba–S"}, {"frequency_cm-1": 234, "symmetry": "A1g", "relative_intensity": null, "raman_active": true, "kinetic_energy": "S 90%", "motion": "stretches Ba–S"}]}, "ground_state": {"method": "r²SCAN+rVV10", "program": "dft", "energy_above_hull_meV_per_atom": 4, "magnetic_order": "none"}, "notes_on_the_results": {"notes": ["The Born charges, as means over directions and each element's atoms, are 2.56 for Ba, −2.47 for Se and −2.60 for S."]}, "run_times": {"this_property": ["r²SCAN+rVV10 finite-difference Γ-point phonons with their ground state (6 atoms, 72 k-points): 25 s on 16 vCPUs (Intel Xeon).", "r²SCAN DFPT permittivity and Born charges with their ground state (6 atoms, 72 k-points, further k-points of its own for the field's response): 28 s on 4 vCPUs (AMD EPYC).", "Together these used 8.5 vCPU-minutes."]}}